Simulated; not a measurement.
{"formula": "Pd6AuSb", "space_group": "P-6m2", "property": "plasma frequency and Fermi velocity", "method": {"name": "r²SCAN", "program": "The DFT code and BoltzTraP2 26.3.1", "known_error": "In our tests on 28 metals, its plasma frequencies missed the measured ones by 13% in the median and were mostly too high, most of all in the magnets Fe and FeSn, at 1.7 and 2.6 times the measured."}, "notes": ["BoltzTraP2 interpolated the bands from 330 irreducible k-points. The sums over the Fermi surface are at 300 K, without spin–orbit coupling. The plasma frequency is Drude's, unscreened. All electrons are taken to have one mean free path λ, which isn't calculated. Correlations that make electrons heavier are left out."], "structure": {"cell": {"a": 5.632, "c": 4.618}, "sites": [["Pd", "3j", 0.5004, 0.4996, 0], ["Pd", "3k", 0.8333, 0.1667, 0.5], ["Au", "1a", 0, 0, 0], ["Sb", "1d", "1/3", "2/3", 0.5]], "relaxed_in": "r²SCAN", "starting_structure": "a calculated one from the Alexandria database"}, "values": {"plasma_frequency_eV": 2.93, "rms_fermi_velocity_1e5_m_per_s": 3.39, "resistivity_times_mean_free_path_1e-16_ohm_m2": 22.1, "lowest_plasma_frequency_eV": 2.72, "highest_plasma_frequency_eV": 3.32, "resistivity_times_mean_free_path_along_best_axis_1e-16_ohm_m2": 19.1, "resistivity_times_mean_free_path_along_worst_axis_1e-16_ohm_m2": 24.0}, "ground_state": {"method": "r²SCAN", "program": "dft", "energy_above_hull_meV_per_atom": 11, "magnetic_order": "none"}, "notes_on_the_results": {"notes": ["The plasma frequency is 2.72 eV in the ab plane and 3.32 along c, with a root mean square of 2.93. On their own k-mesh, these sums have 0.45 states per eV and atom at the Fermi level.", "The resistivity times λ is 24.0 × 10⁻¹⁶ Ω m² in the ab plane and 19.1 along c, with a harmonic mean of 22.1."]}, "run_times": {"this_property": ["r²SCAN single point with band energies, 2 runs (8 atoms, 441 k-points): 12 s (bands at 60 k-points) and 33 s (bands at 152 k-points) on 4 vCPUs (AMD EPYC).", "r²SCAN single point with band energies, 3 runs (8 atoms, 441 k-points): from 18 s (bands at 330 k-points) to 21 s (bands at 320 k-points) on 16 vCPUs (AMD EPYC), summing to 58 s.", "BoltzTraP2, band interpolation and Boltzmann transport, 3 runs (8 atoms, 9 bands): from 5 s (60 irreducible k-points) to 6 s (330 irreducible k-points) on 4 vCPUs (AMD EPYC), summing to 16 s.", "Together these used 20 vCPU-minutes."]}}